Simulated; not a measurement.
{"formula": "Y4GeAsS2", "space_group": "P2/m", "property": "relaxed structure and formation energy", "method": {"name": "r²SCAN", "program": "dft", "known_error": "On compounds other than oxides and halides in our tests, it missed measured formation enthalpies by 0.06 eV per atom and volumes by 1.6% on average. Its competing phases and elements may have used any of our builds. Put on one zero, their energies agreed within 0.13 meV per atom in nine of ten, but about one magnetic run in fifty ended in another state."}, "notes": ["A learned potential took the relaxation's first steps, and DFT finished it. No distortion of lower symmetry was looked for, except any that an order of spins or orbitals brings, so the crystal may be unstable against one.", "The hull is built from a list of measured and predicted phases of these elements, in the same method. Most of those were relaxed by a learned potential and then loosely by DFT, which in a few left the potential's cell as it was.", "In our tests the cohesive energies of 22 transition metals missed by 0.4 eV per atom on average, and a compound carries its elements' errors in proportion.", "The states at the Fermi level are averaged over about 0.1 eV.", "A label such as Y1 counts that element's sites, in the structure's order.", "The formation energy is relative to hcp Y (ferromagnetic in r²SCAN, unlike the real metal; the moments lower that metal by about 40 meV per Y atom), diamond Ge, black As (not its usual form) and orthorhombic S₈.", "Our list of phases has no other structure of this formula, so none was compared."], "values": {"formation_energy_eV_per_atom": -1.903, "energy_above_hull_meV_per_atom": 15, "cohesive_energy_eV_per_atom": 5.55, "band_gap_eV": 0.0, "states_at_fermi_level_per_eV_per_atom": 0.21, "unenhanced_sommerfeld_coefficient_mJ_per_K2_per_mol_of_atoms": 0.5, "density_g_per_cm3": 5.05, "volume_Å3_per_atom": 23.3, "magnetic_order": "none", "dimensions_of_bonding": 3, "is_polar": false, "nearest_neighbours_Å": {"Y–Ge": 2.83, "Y–As": 2.85, "Y–S": 2.86}, "neighbours": {"Y1": "1 Ge at 2.83 Å, 2 As at 2.85 Å and 3 S (2 at 2.86 and 1 at 2.89 Å)", "Y2": "2 Ge at 2.84 Å, 3 S (1 at 2.86 and 2 at 2.88 Å) and 1 As at 2.86 Å", "Ge": "6 Y (2 at 2.83 and 4 at 2.84 Å) [octahedron]", "As": "6 Y (4 at 2.85 and 2 at 2.86 Å)", "S1": "6 Y at 2.86 Å", "S2": "6 Y (4 at 2.88 and 2 at 2.89 Å)"}, "shortest_distances_of_other_pairs_Å": {"Y–Y": 3.98}, "lowest_mixture_of_other_formulas": [{"formula": "Y3GeS2", "space_group": "Immm", "share_of_atoms": 0.6, "formation_energy_eV_per_atom": -1.944, "structure_is_by_analogy": true}, {"formula": "Y6As5S", "space_group": "C2/m", "share_of_atoms": 0.3, "formation_energy_eV_per_atom": -1.928, "structure_is_from": "Alexandria"}, {"formula": "Y2GeS", "space_group": "I4_1/amd", "share_of_atoms": 0.1, "formation_energy_eV_per_atom": -1.729, "structure_is_from": "Alexandria"}], "energy_above_that_mixture_meV_per_atom": 15}, "structure": {"cell": {"a": 6.97, "b": 4.049, "c": 7.011, "beta": 109.58}, "sites": [["Y", "2m", 0.2468, 0, 0.752], ["Y", "2n", 0.2466, 0.5, 0.2465], ["Ge", "1a", 0, 0, 0], ["As", "1f", 0, 0.5, 0.5], ["S", "1e", 0.5, 0.5, 0], ["S", "1g", 0.5, 0, 0.5]], "relaxed_in": "r²SCAN", "before_relaxation": {"source": "a calculated one from the Alexandria database", "space_group": "P2/m", "cell": {"a": 6.982, "b": 4.053, "c": 7.022, "beta": 109.52}, "sites": [["Y", "2m", 0.2482, 0, 0.752], ["Y", "2n", 0.2484, 0.5, 0.2475], ["Ge", "1a", 0, 0, 0], ["As", "1f", 0, 0.5, 0.5], ["S", "1e", 0.5, 0.5, 0], ["S", "1g", 0.5, 0, 0.5]]}}, "notes_on_the_results": {"notes": ["Through its 2 As and 3 S, Y1 shares edges with 8 Y, and corners with 9 Y (Y–As/S–Y 89 to 180°). Through its 1 As and 3 S, Y2 shares edges with 5 Y, and corners with 10 Y (Y–As/S–Y 89 to 180°). That count leaves out Ge.", "No lower state came from starting with parallel spins."]}, "run_times": {"relaxation_and_ground_state": ["The learned potential PET-MAD, first guess at the structure, which DFT may not use (8 atoms): 13 s on 4 vCPUs (AMD EPYC).", "r²SCAN single point, 4 runs (8 atoms): from 8 s (168 k-points, light settings) to 18 s (168 k-points, spin-polarised, light settings) on 4 vCPUs (AMD EPYC), summing to 55 s.", "r²SCAN single point (8 atoms, 432 k-points): 10 s on 16 vCPUs (AMD EPYC).", "r²SCAN relaxation (8 atoms, 224 k-points, 4 steps): 10 s on 16 vCPUs (AMD EPYC).", "r²SCAN single point with band energies (8 atoms, 240 k-points, bands at 298 k-points): 9 s on 16 vCPUs (AMD EPYC).", "Together these used 12 vCPU-minutes."]}}